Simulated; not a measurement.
{"formula": "Ag3CrS4", "space_group": "Pmn2_1", "property": "orbital make-up of the electronic states", "method": {"name": "r²SCAN, with Löwdin's projections of the states", "program": "our DFT code", "known_error": "In our tests on 61 crystals, our DFT code and VASP agreed within 0.05 eV on a centre and 1 point on a share nine times in ten, but another choice of orbitals often changes a share by 10 to 60% of itself, and typically moves a centre by 0.1 eV, or by 0.3 for an early metal's d and 0.7 for a metal's p."}, "notes": ["Our DFT code projects the states on free atoms' orbitals, made orthogonal by Löwdin's method, and our own script averages over energy, so counts and shares are approximate.", "A shell's centre is the mean energy of the middle 80% of its filled states, over all its element's atoms, and its marks are the means around their 10% and 90% points. Its count includes its share of the bonds, so a formally empty shell has one too.", "Energies are from the Fermi level, and states are counted down to −12 eV, or −17 for Cr 3d and S 3p. A shell may have gaps between its marks, so its centre is a mean and needn't be a level. Weight in a distant band can pull a mark far out, and the centre too.", "Densities of states are of both spins, and are converged to about 5%, except beside narrow peaks and in dips. Those at the Fermi level are averaged over about 0.1 eV, so beside a steep edge they take in its tail.", "The rest of the states lies in shells that aren't named, such as most elements' outer s, or in no orbital, as between the atoms. Most metals' empty p shells aren't projected on, so their neighbours' counts and shares take in part of that weight.", "The remaining notes are on the crystal's structure and ground state.", "Without a U, r²SCAN can turn an insulating sulfide or selenide with moments into a metal, as r²SCAN did GaV₄S₈ in our tests, though most such metals had no gap in HSE06 either.", "r²SCAN can give a metal moments that are too large, or that the real one lacks, and can choose the wrong order."], "values": {"filled_shells": {"Ag 4d": {"electrons_per_atom": 9.7, "centre_eV": -3.69, "lower_mark_eV": -5.0, "upper_mark_eV": -1.8}, "Cr 3d": {"electrons_per_atom": 4.9, "centre_eV": -2.88, "lower_mark_eV": -6.0, "upper_mark_eV": -0.9}, "S 3p": {"electrons_per_atom": 4.7, "centre_eV": -3.36, "lower_mark_eV": -5.1, "upper_mark_eV": -0.8}}, "states_at_the_fermi_level_per_eV_per_atom": 0.45, "mean_states_per_eV_per_atom_in_ranges_from_the_fermi_level": {"−1.5 to 0 eV": 0.63, "−0.3 to 0 eV": 0.37, "0 to 0.3 eV": 0.38, "0 to 1.5 eV": 0.31}, "shares_at_the_fermi_level_percent": {"S 3p": 51, "Cr 3d": 28, "Ag 4d": 15, "the rest": 6}, "states_at_the_fermi_level_per_eV_per_atom_of_its_element": {"Ag 4d": 0.18, "Cr 3d": 1.01, "S 3p": 0.45}}, "structure": {"cell": {"a": 7.636, "b": 6.824, "c": 6.668}, "sites": [["Ag", "2a", 0, 0.1458, 0], ["Ag", "4b", 0.249, 0.3223, 0.4944], ["Cr", "2a", 0, 0.8201, 0.515], ["S", "2a", 0, 0.1162, 0.6254], ["S", "2a", 0, 0.8227, 0.194], ["S", "4b", 0.2322, 0.6706, 0.6209]], "relaxed_in": "r²SCAN", "starting_structure": "a calculated one from the Open Quantum Materials Database"}, "ground_state": {"method": "r²SCAN", "program": "our DFT code", "energy_above_hull_meV_per_atom": 119, "magnetic_order": "ferromagnetic"}, "notes_on_the_results": {"notes": ["Within 1.5 eV of the Fermi level the density of states, per eV and atom and averaged over about 0.1 eV, is highest (1.07) at −1.45 eV. It stays above half of that from −2.83 to −0.63 eV, which reaches beyond those 1.5 eV. Unaveraged, it is under 0.002, as in a gap or a very light band, from about +0.42 to +0.72 eV."]}, "run_times": {"this_property": ["Our DFT code, r²SCAN single point with density of states (16 atoms, 150 k-points, 900-point k-mesh for the density of states, spin-polarised): 2.9 min on 16 vCPUs (AMD EPYC)."]}}